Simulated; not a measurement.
{"formula": "SbBrO2F6", "space_group": "P2/c", "property": "lattice thermal conductivity", "of": {"temperature_K": 300}, "method": {"name": "the phonons' Boltzmann equation with three-phonon, four-phonon and isotope scattering, and wave-like tunnelling between branches, on forces from r²SCAN+rVV10", "program": "The DFT code, phono3py 4.13 and FourPhonon 1.3, with our own scripts for the force constants", "known_error": "In our tests near 300 K, some in PBEsol, crystals that were too anharmonic for this method or had imaginary modes came out at 0.3 to 4 times the measured value."}, "notes": ["An element's sites are numbered in the order in which the structure lists them.", "Wavevectors q are in the reciprocal axes of the conventional cell.", "The values leave out spin–orbit coupling.", "The remaining notes are on the crystal's structure and ground state.", "In a crystal of molecules, the gap in r²SCAN+rVV10 was typically 35 to 45% narrower than by G₀W₀ in our tests."], "caution": "Some of these results are doubtful; see the notes after them.", "values": {"conductivity_W_per_m_K": null}, "structure": {"cell": {"a": 7.094, "b": 5.742, "c": 9.725, "beta": 132.84}, "sites": [["Sb", "2e", 0, 0.0198, 0.25], ["Br", "2f", 0.5, 0.6391, 0.25], ["O", "4g", 0.3569, 0.4833, 0.0673], ["F", "4g", 0.1451, 0.2426, 0.2044], ["F", "4g", 0.1395, 0.2265, 0.7083], ["F", "4g", 0.301, 0.0129, 0.5086]], "relaxed_in": "r²SCAN+rVV10", "starting_structure": "a measured one from the Crystallography Open Database"}, "ground_state": {"method": "r²SCAN+rVV10", "program": "dft", "energy_above_hull_meV_per_atom": 53, "magnetic_order": "none"}, "notes_on_the_results": {"notes": ["The conductivity isn't settled, since the calculation gives its phonons a mean width of 21.2% of their frequencies, counting none as over 100%, which is too wide for the method, whose limit is 8%. That width may be the method's error, since the crystal has stiff bonds, with phonons up to 1004 cm⁻¹, and where such bonds swing, as in a molecular ion, this method can overstate four-phonon scattering. Without four-phonon scattering, whose calculated rates are unsure once they are so high, the mean width would be 6.2%. The fitted force constants give no imaginary phonon.", "Much of the heat would pass by tunnelling between modes, which this method overestimates in a crystal of weakly bound layers, chains or molecules. The solution itself came to 0.67 W/(m K), as a mean over directions. That and the figures below may be far off, and count as no values. In our tests, crystals that were too anharmonic mostly came out at 0.4 to 0.9 times their measured conductivities, but CuI at 4 times. The force constants were fitted to the forces in 70 randomly displaced supercells, with Born charges found by perturbation theory with r²SCAN.", "By direction, the solution came to 0.60 W/(m K) along a, 0.57 along b and 0.76 along c, and its principal values are 0.57, 0.60 and 0.83. The lowest lies along b. The lowest isn't settled, since much of it is tunnelling between modes, which this method overestimates across weakly bound layers or chains. The middle principal value, 0.60, may be too high, since 57% of it is tunnelling between modes, which this method overestimates across weakly bound chains or molecules.", "The heat capacity is 2.29 MJ/(m³ K). In displacements as large as classical thermal motion's, the cubic forces are 16% of the harmonic ones. The strongest bonds set that figure, which says little of a loosely held atom. Over all the modes, most of which carry little heat, the phonons' widths are on average 21.2% of their frequencies, and would be 6.2% without four-phonon scattering. Four-phonon collisions make 45% of the scattering of those that carry the heat.", "Half of the heat is carried by phonons below 38 cm⁻¹, and nine tenths below 512, in a spectrum that reaches 1004 and whose widest gap runs from 684 to 949. Half is carried by free paths of over 0.99 nm, in modes that hold 2.6% of the heat capacity. Half is carried by phonons that are faster than 1.3 km/s, and half by those that live longer than 0.82 ps. These medians follow whichever modes still carry the heat, so more scattering can raise them.", "By frequency, in steps of 100 cm⁻¹ from zero, the shares of the heat are 70, 6, 9, 2, 0 and 8%, with 4% above 600. By branch, counted from the lowest at each wavevector, the first 6 carry 20, 20, 14, 4, 2 and 2%, and the other 54 together 39%.", "These are the 8 modes with the largest shares of the heat on this mesh of 315 wavevectors, each with its number of equivalent wavevectors, its frequency, speed and lifetime, and their joint share: branch 2 at q = (1/7, 0, −1/5), ×2, 13 cm⁻¹, 1.7 km/s, 11 ps, 2.6%; branch 2 at q = (1/7, 0, 0), ×2, 16 cm⁻¹, 2.0 km/s, 4.8 ps, 1.9%; branch 2 at q = (1/7, 1/9, −1/5), ×4, 19 cm⁻¹, 2.0 km/s, 3.2 ps, 1.8%; branch 3 at q = (1/7, 0, 0), ×2, 26 cm⁻¹, 2.8 km/s, 2.2 ps, 1.6%; branch 1 at q = (1/7, 0, −1/5), ×2, 12 cm⁻¹, 2.0 km/s, 4.3 ps, 1.5%; branch 2 at q = (1/7, 1/9, 0), ×4, 19 cm⁻¹, 2.0 km/s, 2.4 ps, 1.4%; branch 3 at q = (0, 1/9, 0), ×2, 15 cm⁻¹, 2.4 km/s, 3.5 ps, 1.4%; branch 3 at q = (1/7, 1/9, −1/5), ×4, 28 cm⁻¹, 2.6 km/s, 1.5 ps, 1.4%. The modes nearest Γ also stand for the longer waves that the mesh misses, so their shares, and those of the lowest frequencies, depend on the mesh. The four-phonon rates are sampled at random, so the lifetime and share of a mode that is scattered mostly that way can be far off.", "It would be 40% higher without four-phonon scattering, the same with one isotope of each element, and the same by relaxation times, which treat every collision as resisting the flow. Tunnelling between modes gives 70% of it, or 0.47 W/(m K), which is left out of the shares of the heat above. Our own correction for the longest sound waves, which phono3py's mesh samples poorly, gives 3% of the conductivity. In grains of 100 nm, whose walls scatter every phonon, it is 0.66 W/(m K), or 99% as much. That includes 0.47 W/(m K) of tunnelling, which was calculated again with the walls' scattering added to the modes' widths. Of the heat in those grains, tunnelling aside, half is carried below 40 cm⁻¹ and nine tenths below 512, and the lowest three branches carry 53%. Tunnelling isn't calculated again for the mean values without four-phonon scattering and with one isotope of each element, but is held at 0.47 W/(m K).", "By the fitted force constants, the lowest optical mode at Γ is 39 cm⁻¹, with 35% of its kinetic energy on F (20% on F2), 32% on Br and 26% on Sb; and the lowest mode of the waves that double the cell, at q = (0, 0, 1/2), is 27 cm⁻¹, moving the atoms mostly along a, with 30% of its kinetic energy on F (15% on F2), 30% on Br, 29% on Sb and 11% on O. Under 40 cm⁻¹ the fit can be off by tens of cm⁻¹, and can hide a weak instability. A mode can be low because its atoms are heavy, so these shares needn't show which atom is held most loosely.", "At 300 K its phonons are strongly damped. Heat then also shifts their frequencies, which is left out, and can change the value by a third or more. The widths and the four-phonon share may be too high, and the conductivity too low, since the crystal has stiff bonds, with phonons up to 1004 cm⁻¹, and where such bonds swing, as in a molecular ion, this method can overstate four-phonon scattering.", "A separate calculation of its harmonic spectrum, by frozen waves, found no imaginary mode at its own wavevectors.", "The remaining notes are on the crystal's structure and ground state.", "Its volume ends 5% smaller than in the measured structure from which it began. The calculation leaves out thermal and zero-point expansion."]}, "run_times": {"this_property": ["Drawing of randomly displaced supercells: 3 s on 4 vCPUs (Intel Xeon).", "r²SCAN+rVV10 single point, 74 runs: from 5 s (60 atoms, 4 k-points) to 39 s (100 atoms, 2×2×2 k-mesh) on 16 vCPUs, summing to 18 min.", "r²SCAN DFPT permittivity and Born charges with their ground state (20 atoms, 54 k-points, further k-points of its own for the field's response): 55 s on 16 vCPUs (Intel Xeon).", "phono3py and FourPhonon, phonon Boltzmann transport with three-phonon scattering and randomly sampled four-phonon processes, after a fit of force constants to given forces (20 atoms, 315 three-phonon q-points): 5.4 min on 16 vCPUs (AMD EPYC).", "Together these used 6.5 vCPU-hours."]}}